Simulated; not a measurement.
{"formula": "Mn2O3F", "space_group": "Cmcm", "property": "orbital make-up of the electronic states", "method": {"name": "r²SCAN+U (U = 1.7 eV on Mn), with Löwdin's projections of the states", "program": "our DFT code", "known_error": "In our tests on eleven compounds of Cr to Ni, VASP's U, which acts on other orbitals than our DFT code's, gave the d states 1 to 9 points more of the valence edge, in one made the lowest empty state another band's, and moved the d states' centre up by up to 0.4 eV and the anion's p down by up to 0.6 in the five where those were compared, while another choice of orbitals often changes a share by 10 to 60% of itself."}, "notes": ["Our DFT code projects the states on free atoms' orbitals, made orthogonal by Löwdin's method, and our own script averages over energy, so counts and shares are approximate.", "A shell's centre is the mean energy of the middle 80% of its filled states, over all its element's atoms, and its marks are the means around their 10% and 90% points. Its count includes its share of the bonds, so a formally empty shell has one too.", "What a shell has below the lowest energy that is counted, as in the 2s bands of N, O and F, is left out, so its count can be short.", "Energies are from the valence-band top, and states are counted down to −12 eV. A shell may have gaps between its marks, so its centre is a mean and needn't be a level. Weight in a distant band can pull a mark far out, and the centre too.", "The U lowers the filled states of the shell that it acts on and raises the empty ones, so these figures depend on its size.", "The shares of the highest filled and the lowest empty state are means over any states that are degenerate with them. Those within 0.3 eV can differ, since a flatter band nearby can outweigh that state.", "The rest of the states lies in shells that aren't named, such as most elements' outer s, or in no orbital, as between the atoms. Most metals' empty p shells aren't projected on, so their neighbours' counts and shares take in part of that weight.", "The remaining notes are on the crystal's structure and ground state.", "In our tests on oxides, the gap in r²SCAN with a U missed measured ones by 0.5 eV on average, and was about as often too wide as too narrow.", "r²SCAN+U can choose the wrong magnetic order, or give one to a crystal that really has none."], "caution": "The crystal's structure or ground state is in some doubt; see the notes after the results.", "structure": {"cell": {"a": 6.249, "b": 6.478, "c": 5.918}, "sites": [["Mn", "4a", 0, 0, 0], ["Mn", "4c", 0, 0.4762, 0.25], ["O", "4c", 0, 0.1882, 0.25], ["O", "8e", 0.3081, 0, 0], ["F", "4c", 0, 0.7751, 0.25]], "relaxed_in": "r²SCAN+U (U = 1.7 eV on Mn)", "starting_structure": "a calculated one from the Materials Project"}, "values": {"filled_shells": {"Mn 3d": {"electrons_per_atom": 4.8, "centre_eV": -3.98, "lower_mark_eV": -6.4, "upper_mark_eV": -1.2}, "O 2p": {"electrons_per_atom": 5.0, "centre_eV": -3.15, "lower_mark_eV": -5.9, "upper_mark_eV": -0.7}, "F 2p": {"electrons_per_atom": 5.6, "centre_eV": -5.28, "lower_mark_eV": -7.0, "upper_mark_eV": -2.7}}, "shares_within_0.3_eV_of_the_valence_band_top_percent": {"O 2p": 49, "Mn 3d": 37, "F 2p": 11, "the rest": 3}, "shares_within_0.3_eV_of_the_conduction_band_bottom_percent": {"Mn 3d": 71, "O 2p": 10, "F 2p": 8, "the rest": 10}, "shares_of_the_highest_filled_state_percent": {"O 2p": 41, "Mn 3d": 39, "F 2p": 17, "the rest": 3}, "shares_of_the_lowest_empty_state_percent": {"Mn 3d": 79, "F 2p": 6, "O 2p": 3, "the rest": 12}, "other_spins_edge_below_the_valence_band_top_eV": 0.31, "other_spins_edge_above_the_conduction_band_bottom_eV": 1.88, "top_and_bottom_have_opposite_spins": false}, "ground_state": {"method": "r²SCAN+U", "program": "our DFT code", "energy_above_hull_meV_per_atom": 41, "magnetic_order": "ferromagnetic"}, "notes_on_the_results": {"notes": ["The remaining notes are on the crystal's structure and ground state.", "Another structure of this formula, one from the Materials Project in space group Amm2, lies 8 meV per atom below the crystal.", "The gap depends on the magnetic order: on the k-points of the final runs in r²SCAN+U, an order with opposed spins at +12.4 meV per Mn has a gap about 0.4 eV wider than the given order's.", "The electrons with a U may settle in several states, and this is the lowest that a search found in this cell."]}, "run_times": {"this_property": ["Our DFT code, r²SCAN+U single point with density of states (12 atoms, 245 k-points, 1,690-point k-mesh for the density of states, spin-polarised): 34 s on 16 vCPUs (AMD EPYC)."]}}